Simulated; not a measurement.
{"film": "amorphous In–Ga–Zn oxide (In:Ga:Zn = 1:3:2)", "defect": "two H in an oxygen vacancy", "method": "Plane-wave PAW DFT in VASP 6.6.1, with the potentials In_d, Ga_d_GW, Zn, O and H, at 450 eV, in a periodic amorphous cell of about 72 metal atoms, made self-consistent at the one k-point (¼, ¼, ¼). Each run begins with a rough one in PBEsol, which in a charged cell gives a BRMIX warning, as it starts from neutral atoms. Every run is a single point at a structure that r²SCAN relaxed in our DFT code, in a cell that a learned potential had quenched. A defect's structure is a minimum from a search about one site. It needn't be the lowest there, nor its charge the stable one. The cell has one defect for about 100 O, and a uniform background cancels any charge. Its O are matched to the perfect film's by the least movement, which also names any vacant site, and a distance from the defect is from the nearest of that site and its H. r²SCAN and LAK are meta-GGAs, and HSE06 is a screened hybrid. A quadrupole coupling, as NMR sees it, is C_Q = eQV_zz/h, where V_zz is the largest principal value in size of the electric field gradient at the nucleus, with the atoms at rest and no spin. η is that tensor's asymmetry, from 0 to 1, and near 1 the sign of C_Q means little. Q is 2.85783 for ²H, −25.58 for ¹⁷O, 772 for ¹¹⁵In, 107 for ⁷¹Ga and 122 for ⁶⁷Zn, in mb (Pyykkö, Mol. Phys. 116, 1328, 2018), the last good to 8%. The cores are frozen, so their polarisation is left out. The atoms described are any H, any hydroxyl's O, the nearest metal to any H on metal and, where electrons are trapped, the nearby metal or pair of metals whose spheres gain most s electrons in r²SCAN. Beside an H, those must also match the metals that hold the electrons in our DFT code. If that leaves no O or no metal, the most changed one is added, which is that within 4 Å whose 1s level the defect moves most, up or down. In, Ga and Zn count as bonded to O within 2.65, 2.35 and 2.5 Å, and to H within 2.45, 2.2 and 2.25, and H to O within 1.3.", "film's_making": "The film is modelled by 8 cubic, periodic and stoichiometric cells of 168 atoms, with no surface and no hydrogen of their own. A learned potential cooled each from a melt, at 10 K/ps from 1,900 to 700 K, at no pressure. r²SCAN relaxed the cells to zero pressure, though a cube keeps a shear stress of about 1 GPa, and aged them: it put a vacancy (neutral, and +2) or a proton at each O, or a hydride beside each metal atom, relaxed, undid that and relaxed again, and kept any form that was over 0.04 eV lower with no O–O or metal–metal bond. A wider search can still find lower ones. A sputtered or ALD film isn't made so, and its structure may differ.", "known_errors": "Against PySCF's r²SCAN with all electrons in 11 small molecules, the gradients at In, Ga and Zn were on average 10 to 12% too small with the usual potentials, and 2 to 4% with semicore ones, which free the next s and p shells. With either they were about 4% too small at O, and 3% too large at H. In four cells of amorphous InGaZnO₄, semicore potentials raised In's by 10%, Ga's by 9% and Zn's by 4%. No value here is corrected for that. In five defects' cells with the usual potentials, a cutoff of 600 eV or four k-points moved an element's in r²SCAN by under 1% on average. No larger cell was tried, and no second code has repeated a film.", "lab_check": "Against seven measured couplings of Zn, Ga and O in crystalline oxides and hydroxides, r²SCAN's median miss was 20%, which misses our bar of 15%, LAK's 20% and HSE06's 18%. r²SCAN's were 20 to 26% too small at three Ga, 43% at the one Zn, and up to 17% too large at three O. With semicore potentials, which we tried afterwards, its median miss was 18%. We found none at In or H, or in a film.", "series": "Quadrupole couplings: pairs of H in oxygen vacancies in amorphous In–Ga–Zn oxide (In:Ga:Zn = 1:3:2)", "cell": {"name": "cell 4, site 145", "atoms_with_no_defect": "In12 Ga36 Zn24 O96", "side_Å": 12.92, "film's_density_g/cm³": 5.48}, "charge": "+2", "hydrogen_is": "one H on metal and a hydroxyl", "metals_about_the_vacant_site_in_the_perfect_film": "In2Ga", "atoms_within_4_Å_of_the_defect_or_described_below,_by_their_numbers_in_this_cell,_xyz_in_Å": "the vacant site: -0.08 -0.16 0.06; H 167: 0.00 0.00 0.00; H 168: -2.91 -0.19 0.51; O 113: -3.09 -1.10 0.87; O 125: -2.66 1.27 -0.17; Ga 46: 0.99 0.50 1.43; In 1: -0.60 1.63 -0.99; In 4: 0.75 -1.89 -1.07; Ga 24: -2.47 -2.30 -0.45; O 122: -0.42 1.93 1.36; O 108: 2.34 -0.37 0.35; O 123: -1.23 -1.55 -1.59; Ga 16: -2.24 1.95 1.55; Ga 35: -4.80 -1.17 1.83; Ga 20: -4.33 1.52 -0.97; O 128: -2.88 0.97 2.93; O 86: -5.24 -0.07 -1.22; O 112: 1.64 2.08 -1.31; O 106: -5.56 0.52 1.74; Ga 38: 2.69 0.51 -1.38; O 158: 1.04 -0.60 2.89; O 95: 1.82 -0.74 -2.39; O 148: -0.79 0.84 -2.93; O 117: -3.78 -2.85 -1.51; O 116: 2.05 2.08 1.85; Ga 37: -2.64 -0.49 4.00; O 153: 1.41 -3.38 0.11; O 89: -5.09 -2.91 1.31; O 77: -1.66 -3.54 0.60; Zn 65: -2.39 -3.25 2.29; O 98: -1.59 -1.88 3.42; O 149: -4.31 -1.24 3.69; Ga 44: -1.55 -0.85 -3.28; O 144: -3.40 3.33 1.82; In 11: -4.80 1.98 3.14; O 102: -1.05 3.58 -1.35", "nuclei": [{"nucleus": "²H of atom 167", "is": "an H on metal", "neighbours_(and_how_many_O_each_metal_has)": "Ga at 1.81 Å (4 O), In at 2.00 Å (5 O), In at 2.30 Å (5 O); nearest O at 2.40 and 2.40 Å", "C_Q_MHz": {"r²SCAN": -0.031, "LAK": -0.032, "HSE06": -0.033}, "η": {"r²SCAN": 0.57, "LAK": 0.56, "HSE06": 0.6}}, {"nucleus": "²H of atom 168", "is": "a hydroxyl's H", "neighbours_(and_how_many_O_each_metal_has)": "nearest O at 0.995 and 1.63 Å; its O has Ga at 1.90 Å (4 O), Ga at 1.96 Å (4 O)", "C_Q_MHz": {"r²SCAN": 0.202, "LAK": 0.2, "HSE06": 0.202}, "η": {"r²SCAN": 0.1, "LAK": 0.1, "HSE06": 0.1}}, {"nucleus": "¹⁷O of atom 113", "is": "a hydroxyl's O", "neighbours_(and_how_many_O_each_metal_has)": "Ga at 1.90 Å (4 O), Ga at 1.96 Å (4 O); H at 0.995 Å", "from_the_defect_Å": 0.99, "in_the_perfect_film": "Ga at 1.85 Å (4 O), Ga at 1.85 Å (4 O), Zn at 2.06 Å (4 O)", "moved_from_there_Å": 0.36, "in_the_perfect_film_in_r²SCAN": {"C_Q_MHz": -4.42, "η": 0.63}, "C_Q_MHz": {"r²SCAN": 6.34, "LAK": 6.16, "HSE06": 6.48}, "η": {"r²SCAN": 0.38, "LAK": 0.47, "HSE06": 0.36}}, {"nucleus": "⁷¹Ga of atom 46", "is": "the nearest metal to an H on metal", "neighbours": "O at 1.83, 1.93, 1.95 and 2.01 Å; H at 1.81 Å; nearest metal Zn at 2.89 Å", "from_the_defect_Å": 1.81, "in_the_perfect_film": "O at 1.85, 1.85, 1.96, 1.99 and 2.07 Å; nearest metal Zn at 2.88 Å", "moved_from_there_Å": 0.05, "in_the_perfect_film_in_r²SCAN": {"C_Q_MHz": -15.7, "η": 0.17}, "C_Q_MHz": {"r²SCAN": 7.3, "LAK": 7.3, "HSE06": 7.9}, "η": {"r²SCAN": 0.69, "LAK": 0.69, "HSE06": 0.69}}], "other_atoms_within_4_Å": {"columns": "the atom (and its neighbours), its distance from the defect in Å, C_Q in MHz in the perfect film in r²SCAN, the same here in r²SCAN, LAK and HSE06, and η here in r²SCAN", "rows": ["O 125 (InGa2) 1.63 5.61 3.90 3.71 4.06 0.75", "In 1 (5 O and 1 H, was 6 O) 2.00 -271 -178 -177 -186 0.99", "In 4 (5 O and 1 H, was 5 O) 2.23 -214 381 378 401 0.74", "Ga 24 (4 O) 2.37 19.9 -19.4 -19.4 -20.2 0.38", "O 122 (InGa2Zn) 2.40 -3.00 -3.43 -3.27 -3.56 0.59", "O 108 (InGa3, was Ga3) 2.40 4.59 3.59 3.43 3.70 0.35", "O 123 (InGa2) 2.45 5.91 5.76 5.37 5.98 0.30", "Ga 16 (4 O) 2.47 19.4 17.3 17.3 18.0 0.85", "Ga 35 (4 O) 2.50 -20.0 -27.7 -27.9 -29.1 0.43", "Ga 20 (4 O) 2.67 21.8 18.1 18.0 18.7 0.48", "O 128 (InGa2) 2.68 5.37 5.41 5.11 5.59 0.60", "O 86 (In2Ga) 2.90 5.01 5.03 4.68 5.29 0.45", "O 112 (InGa2Zn) 2.95 -1.82 -1.49 -1.42 -1.57 0.43", "O 106 (In2Ga) 3.00 5.66 5.70 5.33 5.96 0.81", "Ga 38 (4 O) 3.06 -15.0 23.2 23.3 24.1 0.81", "O 158 (Ga2Zn) 3.08 5.68 5.79 5.44 5.98 0.82", "O 95 (InGaZn) 3.09 4.35 4.58 4.27 4.80 0.65", "O 148 (InGa2) 3.15 5.28 5.55 5.18 5.77 0.10", "O 117 (In2Ga) 3.45 4.39 4.02 3.70 4.20 0.49", "O 116 (Ga2Zn2) 3.46 -2.10 -1.91 -1.82 -2.04 0.52", "Ga 37 (4 O) 3.51 16.2 15.0 14.9 15.4 0.17", "O 153 (InZn3) 3.55 -3.15 -3.52 -3.25 -3.78 0.40", "O 89 (InGaZn) 3.58 5.84 -5.43 -5.19 -5.63 0.77", "O 77 (GaZn2) 3.58 4.42 5.29 4.85 5.53 0.02", "Zn 65 (3 O, was 4 O) 3.59 21.9 50.2 51.1 50.6 0.40", "O 98 (Ga2Zn) 3.62 4.69 5.36 4.97 5.55 0.18", "O 149 (Ga2Zn) 3.63 3.69 4.10 3.92 4.23 0.65", "Ga 44 (4 O) 3.71 13.8 15.6 15.6 16.3 0.75", "O 144 (InGa2) 3.78 5.14 5.10 4.71 5.36 0.29", "In 11 (6 O) 3.89 -240 -266 -262 -282 0.73", "O 102 (In2Zn) 3.97 6.19 6.01 5.60 6.25 0.42"]}, "run_times": ["r²SCAN ground state, with core levels and field gradients, in VASP, 2 runs (168 to 169 atoms): 820 to 841 s each on 16 vCPUs (Intel Xeon).", "LAK ground state, with core levels and field gradients, in VASP (169 atoms): 1,056 s on 16 vCPUs (AMD EPYC).", "HSE06 ground state, with core levels and field gradients, in VASP (169 atoms): 2,562 s on 16 vCPUs (Intel Xeon)."]}